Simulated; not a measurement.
{"formula": "Ca2MnVO6", "space_group": "P-1", "property": "magnetic moments under pressure", "method": {"name": "r²SCAN+U (U = 1.7 eV on Mn and 1 eV on V), from cells of slightly less and more volume with the shape and atoms relaxed, at 0 K", "program": "dft", "known_error": "In our tests of r²SCAN on three strongly magnetic metals, the net moment's fall with pressure was within 12% of the measured one in two of them, but three times too small in YFe₂, and in 29 crystals whose d ln m/d ln V was 1 or more, another meta-GGA found no magnetic order in half, and typically differed by a factor of two in the rest."}, "notes": ["The remaining notes are on the crystal's structure and ground state.", "r²SCAN+U can choose the wrong magnetic order, or give one to a crystal that really has none.", "With a U, an order of the d orbitals can distort a crystal far more than it really does."], "caution": "The crystal's structure or ground state is in some doubt; see the notes after the results.", "structure": {"cell": {"a": 5.36, "b": 5.469, "c": 7.422, "alpha": 89.66, "beta": 89.68, "gamma": 87.01}, "sites": [["Ca", "2i", 0.004, 0.5492, 0.2492], ["Ca", "2i", 0.4888, 0.046, 0.2497], ["Mn", "1a", 0, 0, 0], ["Mn", "1h", 0.5, 0.5, 0.5], ["V", "1b", 0, 0, 0.5], ["V", "1e", 0.5, 0.5, 0], ["O", "2i", 0.0783, 0.0188, 0.7484], ["O", "2i", 0.1839, 0.2696, 0.4577], ["O", "2i", 0.2285, 0.3138, 0.0379], ["O", "2i", 0.2912, 0.7938, 0.4589], ["O", "2i", 0.2958, 0.7907, 0.0408], ["O", "2i", 0.4234, 0.5216, 0.7515]], "relaxed_in": "r²SCAN+U (U = 1.7 eV on Mn and 1 eV on V)", "starting_structure": "a calculated one from the Alexandria database"}, "values": {"hydrostatic_bulk_modulus_GPa": 161}, "ground_state": {"method": "r²SCAN+U", "program": "dft", "energy_above_hull_meV_per_atom": 68, "magnetic_order": "antiferromagnetic"}, "notes_on_the_results": {"notes": ["With 2% less and more volume (steps of 0.02 in ln V), and the shape and atoms relaxed, in the same magnetic order, the pressure changes by +3.35 and −3.09 GPa, which is a bulk modulus of 161 GPa. Each 1% of volume changes a by 0.36%, b by 0.41% and c by 0.25%, and the angles too.", "The integral of the spin density's size, which is 0.42 μB per atom, changes by −0.61% when squeezed and by +0.65% when stretched, so d ln m/d ln V is 0.32.", "The remaining notes are on the crystal's structure and ground state.", "The crystal's relaxation began in space group P2_1/c with 20 atoms in the primitive cell, and didn't keep that symmetry.", "Against the structure on which the magnetic orders were first compared, the lowest one's relaxation strains the crystal by up to 2.8% and shifts atoms by up to 0.09 Å.", "The crystal comes out as a metal with its U, which suits insulators: a U favours moments, and an order of charges or orbitals that would open a gap can be missed."]}, "run_times": {"this_property": ["r²SCAN+U relaxation in a fixed cell, 11 runs (40 atoms, 200 k-points, spin-polarised): from 2.8 min (4 steps) to 16 min (6 steps) on 16 vCPUs, summing to 86 min."]}}